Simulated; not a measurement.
{"formula": "La3BS6", "space_group": "Cmc2_1", "property": "relaxed structure and formation energy", "method": {"name": "r²SCAN", "program": "dft", "known_error": "On compounds other than oxides and halides in our tests, it missed measured formation enthalpies by 0.06 eV per atom and volumes by 1.6% on average. Its competing phases and elements may have used any of our builds. Put on one zero, their energies agreed within 0.13 meV per atom in nine of ten, but about one magnetic run in fifty ended in another state."}, "notes": ["A learned potential took the relaxation's first steps, and DFT finished it. No distortion of lower symmetry was looked for, except any that an order of spins or orbitals brings, so the crystal may be unstable against one.", "The hull is built from a list of measured and predicted phases of these elements, in the same method. Most of those were relaxed by a learned potential and then loosely by DFT, which in a few left the potential's cell as it was.", "A label such as La1 counts that element's sites, in the structure's order.", "Our list of phases has no other structure of this formula, so none was compared.", "The gap in r²SCAN is typically 20 to 30% too narrow, by our tests."], "values": {"formation_energy_eV_per_atom": -1.959, "energy_above_hull_meV_per_atom": 78, "cohesive_energy_eV_per_atom": 5.53, "band_gap_eV": 2.2, "gap_is_direct": false, "least_direct_gap_eV": 2.24, "density_g_per_cm3": 4.15, "volume_Å3_per_atom": 24.79, "magnetic_order": "none", "dimensions_of_bonding": 3, "is_polar": true, "nearest_neighbours_Å": {"B–S": 1.95, "La–S": 2.77}, "neighbours": {"La1 and La2": "7 S at 2.77 to 3.30 Å", "B": "4 S (2 at 1.95, 1 at 1.97 and 1 at 1.98 Å)", "S1 and S3": "1 B at 1.95 to 1.97 Å and 3 La at 2.97 to 3.30 Å", "S2": "1 B at 1.98 Å and 4 La (2 at 3.09 and 2 at 3.18 Å)", "S4": "4 La (1 at 2.77, 1 at 2.81 and 2 at 2.85 Å)"}, "shortest_distances_of_other_pairs_Å": {"La–B": 3.68}, "lowest_mixture_of_other_formulas": [{"formula": "La2S3", "space_group": "Pnma", "share_of_atoms": 0.5, "formation_energy_eV_per_atom": -2.517, "structure_is_from": "the Materials Project"}, {"formula": "LaBS3", "space_group": "Pna2_1", "share_of_atoms": 0.5, "formation_energy_eV_per_atom": -1.556, "structure_is_by_analogy": true}], "energy_above_that_mixture_meV_per_atom": 78}, "structure": {"cell": {"a": 11.072, "b": 13.703, "c": 6.537}, "sites": [["La", "4a", 0, 0.108, 0], ["La", "8b", 0.1845, 0.3962, 0.0666], ["B", "4a", 0, 0.3071, 0.622], ["S", "4a", 0, 0.2939, 0.3214], ["S", "4a", 0, 0.4431, 0.7262], ["S", "8b", 0.1431, 0.2472, 0.744], ["S", "8b", 0.1597, 0.0192, 0.2869]], "relaxed_in": "r²SCAN", "before_relaxation": {"source": "a calculated one from the Alexandria database", "space_group": "Cmc2_1", "cell": {"a": 11.075, "b": 13.715, "c": 6.535}, "sites": [["La", "4a", 0, 0.1079, 0], ["La", "8b", 0.1846, 0.3961, 0.0664], ["B", "4a", 0, 0.3074, 0.6221], ["S", "4a", 0, 0.2948, 0.3214], ["S", "4a", 0, 0.4429, 0.7275], ["S", "8b", 0.1429, 0.2473, 0.7448], ["S", "8b", 0.1596, 0.0186, 0.2868]]}}, "notes_on_the_results": {"notes": ["Through its 7 S, La1 shares edges with 8 La and 1 B, and corners with 2 La and 1 B. Through its 7 S, La2 shares a face with 1 La, edges with 5 La and 1 B, and corners with 5 La and 3 B. Through its 4 S, B shares edges with 3 La, and corners with 7 La.", "The formation energy is relative to double hcp La, α-rhombohedral B and orthorhombic S₈.", "No moments survive from a start with parallel spins.", "The band gap is indirect, from the zone-boundary point k = (0, 1, 0) to a point near k = (0, 1, 0.2). At their nearest, the two edges' k-points lie 0.19 Å⁻¹ apart. The least direct gap lies at the zone-boundary point k = (0, 1, 0). Here k is in the reciprocal axes of the conventional cell."]}, "run_times": {"relaxation_and_ground_state": ["The learned potential PET-MAD, first guess at the structure, which DFT may not use (20 atoms): 11 s on 4 vCPUs (AMD EPYC).", "r²SCAN single point, 2 runs (20 atoms): 33 s (24 k-points, spin-polarised) and 44 s (90 k-points) on 4 vCPUs (AMD EPYC).", "r²SCAN relaxation (20 atoms, 24 k-points, 6 steps): 12 s on 16 vCPUs (AMD EPYC).", "r²SCAN single point with band energies (20 atoms, 24 k-points, bands at 50 k-points): 20 s on 16 vCPUs (AMD EPYC).", "r²SCAN single point with band energies (20 atoms, 24 k-points, bands at 11 k-points): 27 s on 4 vCPUs (AMD EPYC).", "Together these used 16 vCPU-minutes."]}}